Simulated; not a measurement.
{"formula": "Ba2AgZn4Ga3", "space_group": "P-4m2", "property": "optical response and colour of a metal", "method": {"name": "r²SCAN", "program": "dft", "known_error": "In our tests on 21 metals, its reflectance near 633 nm missed the measured one by 4 percentage points in the median, but by 19 to 28 in copper, TiN and AuAl₂, and in an earlier test by 38 in VN."}, "notes": ["The spectrum is that of independent particles, without local fields or spin–orbit coupling. The free electrons' damping isn't calculated, but taken as 0.1 eV. The transitions between bands are smeared by 0.1 eV, and their lifetimes, which would smooth peaks and dips, are left out.", "A reflectance is a flat surface's at normal incidence, and the colour is that of its mirror reflection in daylight. They and ε are means over polarisations. The film is free-standing and has that mean ε, and the sunlight is AM1.5G. The sphere is far smaller than the wavelength, and a value for a range is a mean over photon energy. The dip is the lowest clear local minimum from 390 to 750 nm, and its place is only rough.", "The lowest plasmon is taken as the first energy at which ε₁ rises through zero with an ε₂ under 2, or under 5 if that zero is sharp. The strongest peak of energy loss can lie far higher. Over 8 eV ε₁ often grazes zero, so the plasmon can be many eV wide, and another zero could have counted. Its energy hasn't been tested against measurement."], "values": {"unscreened_plasma_energy_of_free_electrons_eV": 4.19, "least_unscreened_plasma_energy_over_polarisations_eV": 3.2, "polarisation_of_plasmon_and_onset": "across c", "lowest_plasmon_eV": 10.84, "interband_onset_eV": null, "reflectance_percent": {"450 nm": 53, "550 nm": 59, "633 nm": 62, "650 nm": 62}, "permittivity_at_633_nm": {"ε1": -6.2, "ε2": 21}, "dip_in_reflectance": {"wavelength_nm": 720, "reflectance_percent": 58}, "interband_ε2": {"0.5 eV": 78, "0.75 eV": 47, "1 eV": 34, "1.25 eV": 25, "1.5 eV": 20, "2 eV": 20, "3 eV": 12, "5 eV": 4.9}, "plasmonic_quality_−ε1/ε2_at_633_nm": 0.29, "colour_CIELAB": {"L*": 81, "a*": 0, "b*": 5, "C*": 5}, "sunlight_absorbed_by_an_opaque_piece_percent": 37, "daylight_through_a_10_nm_film_percent": 25, "width_of_hyperbolic_range_eV": 0.0, "absorption_of_a_small_sphere_in_water_um2_per_um3": {"400 to 700 nm": 18, "700 to 1350 nm": 5.6}, "mean_interband_ε2_from_800_to_2500_nm": 37}, "structure": {"cell": {"a": 4.582, "c": 10.577}, "sites": [["Ba", "2g", 0, 0.5, 0.2527], ["Ag", "1a", 0, 0, 0], ["Zn", "1c", 0.5, 0.5, 0.5], ["Zn", "1d", 0, 0, 0.5], ["Zn", "2g", 0, 0.5, 0.8751], ["Ga", "1b", 0.5, 0.5, 0], ["Ga", "2g", 0, 0.5, 0.6257]], "relaxed_in": "r²SCAN", "starting_structure": "a calculated one from the Alexandria database"}, "ground_state": {"method": "r²SCAN", "program": "dft", "energy_above_hull_meV_per_atom": 41, "magnetic_order": "none"}, "notes_on_the_results": {"notes": ["The free electrons' plasma energy is 4.19 eV (4.6 across c and 3.2 along c). The plasmon is given for light polarised across c, where the crystal conducts best. That polarisation's ε₁ first rises through zero at 1.67 eV, but with an ε₂ of 22 that is too damped to count as a plasmon. The lowest zero that is sharp, or has little loss, is the plasmon at 10.84 eV.", "For light polarised across c, the ε₂ of the transitions between bands is already over 1 at 0.3 eV, the lowest energy that is looked at, so no onset is given. A clear window, in which it stays under 1 just above the plasmon, is looked for only where the plasmon lies under 5 eV.", "At 633 nm, depending on the polarisation, it reflects 62% across c and 64% along c, a contrast of 2 points.", "The absorption of a small sphere of it in water has no strong, clear peak between 0.5 and 5 eV, but rises to 110 μm² per μm³ by 5 eV. The sphere's plasmon needs ε₁ near −3.5 and a small ε₂.", "From 2.72 eV to 2.96 eV, ε₁ is negative for one polarisation and positive for another, and that is the widest of several such stretches. But to count as hyperbolic it has to be larger in size than ε₂ in both, and no such range is 0.05 eV wide. Within that stretch it comes nearest at 2.84 eV, where ε is −5.8 + 12i across c and 0.31 + 10i along c."]}, "run_times": {"this_property": ["r²SCAN single point with independent-particle optics (10 atoms, 256 k-points, 128-point k-mesh for the optics, 138 bands, k·p interpolation between the k-points): 2.2 min on 4 vCPUs (AMD EPYC)."]}}